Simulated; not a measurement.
{"formula": "Y5Rh15B4", "space_group": "P4/mmm", "property": "magnetic moments under pressure", "method": {"name": "r²SCAN, from cells of slightly less and more volume with the shape and atoms relaxed, at 0 K", "program": "dft", "known_error": "In our tests of r²SCAN on three strongly magnetic metals, the net moment's fall with pressure was within 12% of the measured one in two of them, but three times too small in YFe₂, and in 29 crystals whose d ln m/d ln V was 1 or more, another meta-GGA found no magnetic order in half, and typically differed by a factor of two in the rest."}, "caution": "The crystal's structure or ground state is in some doubt; see the notes after the results.", "values": {"log_moment_slope_with_log_volume": null, "hydrostatic_bulk_modulus_GPa": 190}, "structure": {"cell": {"a": 4.172, "c": 20.426}, "sites": [["Y", "1a", 0, 0, 0], ["Y", "2g", 0, 0, 0.2021], ["Y", "2g", 0, 0, 0.4033], ["Rh", "1c", 0.5, 0.5, 0], ["Rh", "2e", 0, 0.5, 0.5], ["Rh", "2h", 0.5, 0.5, 0.2051], ["Rh", "2h", 0.5, 0.5, 0.4113], ["Rh", "4i", 0, 0.5, 0.1013], ["Rh", "4i", 0, 0.5, 0.3027], ["B", "2h", 0.5, 0.5, 0.1033], ["B", "2h", 0.5, 0.5, 0.3128]], "relaxed_in": "r²SCAN", "starting_structure": "a calculated one from the Materials Project"}, "ground_state": {"method": "r²SCAN", "program": "dft", "energy_above_hull_meV_per_atom": 23, "magnetic_order": "ferromagnetic", "kind_of_order_is_decided_in_this_method": false}, "notes_on_the_results": {"notes": ["With 2% less and more volume (steps of 0.02 in ln V), and the shape and atoms relaxed, in the same magnetic order, the pressure changes by +3.98 and −3.63 GPa, which is a bulk modulus of 190 GPa. Each 1% of volume changes a by 0.33% and c by 0.34%.", "The moments are lost when squeezed, so no slope is given. From the squeezed cell to the stretched one, the integral of the spin density's size is 0.000, 0.059 and 0.084 μB per atom.", "The remaining notes are on the crystal's structure and ground state.", "The magnetic order is undecided, since the lowest states are too close to rank with confidence. DFT often gives a metal weak moments that the real one lacks, so this one's may not be real."]}, "run_times": {"this_property": ["r²SCAN relaxation in a fixed cell, 6 runs (24 atoms, 288 k-points, spin-polarised): from 64 s (3 steps) to 3.5 min (4 steps) on 16 vCPUs, summing to 14 min."]}}